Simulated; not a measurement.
{"formula": "Ca2AlNbO6", "space_group": "P2_1/c", "property": "Raman spectrum", "method": {"name": "harmonic modes at Γ, from force constants, Born charges and Raman tensors by perturbation theory in r²SCAN, with Placzek's formula for a powder's areas at 532 nm and 300 K, off resonance", "program": "The DFT code, with our own scripts for the modes, their symmetries and their areas", "known_error": "In our tests on 40 insulators, half of 110 measured Raman lines were met within 1.4%, and nine in ten within 7%; the line of largest area was the one that is measured strongest in 8 of 10 crystals (whose spectra we took from memory), and no efficiency was set against a measured one."}, "notes": ["Strongest means of largest area. Widths aren't calculated, and a narrow line may stand taller.", "Only a few kinds of bond are examined in naming a mode's motion, so it may also stretch others.", "The remaining notes are on the crystal's structure and ground state.", "In a wide-gap oxide of Ti, V, Nb, Ta, Mo or W, the gap in r²SCAN is typically 0 to 15% below the measured edge of absorption, by our tests."], "values": {"lines_allowed_by_symmetry": 24, "strongest_line_cm-1": 831, "strongest_line_percent_of_area": 46, "strongest_line_efficiency_1e-9_per_cm_per_sr": 260, "total_efficiency_1e-9_per_cm_per_sr": 570, "lines": [{"frequency_cm-1": 146, "symmetry": "Ag", "area_percent_of_strongest": "<1", "kinetic_energy_and_motion": "O 75%, Ca 25%"}, {"frequency_cm-1": 162, "symmetry": "Ag", "area_percent_of_strongest": 2, "kinetic_energy_and_motion": "Ca 80%, O 20%"}, {"frequency_cm-1": 175, "symmetry": "Bg", "area_percent_of_strongest": 2, "kinetic_energy_and_motion": "O 97%"}, {"frequency_cm-1": 185, "symmetry": "Bg", "area_percent_of_strongest": 4, "kinetic_energy_and_motion": "Ca 79%, O 21%"}, {"frequency_cm-1": 187, "symmetry": "Bg", "area_percent_of_strongest": "<1", "kinetic_energy_and_motion": "O 81%, Ca 19%"}, {"frequency_cm-1": 206, "symmetry": "Ag", "area_percent_of_strongest": 7, "kinetic_energy_and_motion": "Ca 95%"}, {"frequency_cm-1": 221, "symmetry": "Bg", "area_percent_of_strongest": 6, "kinetic_energy_and_motion": "Ca 97%"}, {"frequency_cm-1": 249, "symmetry": "Ag", "area_percent_of_strongest": 7, "kinetic_energy_and_motion": "Ca 82%, O 18%"}, {"frequency_cm-1": 253, "symmetry": "Bg", "area_percent_of_strongest": "<1", "kinetic_energy_and_motion": "Ca 85%"}, {"frequency_cm-1": 284, "symmetry": "Ag", "area_percent_of_strongest": "<1", "kinetic_energy_and_motion": "O 89%"}, {"frequency_cm-1": 348, "symmetry": "Ag", "area_percent_of_strongest": 3, "kinetic_energy_and_motion": "O 99%"}, {"frequency_cm-1": 353, "symmetry": "Ag", "area_percent_of_strongest": 1, "kinetic_energy_and_motion": "O 95%"}, {"frequency_cm-1": 367, "symmetry": "Bg", "area_percent_of_strongest": "<1", "kinetic_energy_and_motion": "O 90%"}, {"frequency_cm-1": 378, "symmetry": "Bg", "area_percent_of_strongest": 2, "kinetic_energy_and_motion": "O 97%"}, {"frequency_cm-1": 472, "symmetry": "Bg", "area_percent_of_strongest": 20, "kinetic_energy_and_motion": "O 99%"}, {"frequency_cm-1": 477, "symmetry": "Ag", "area_percent_of_strongest": 21, "kinetic_energy_and_motion": "O 100%"}, {"frequency_cm-1": 483, "symmetry": "Ag", "area_percent_of_strongest": 26, "kinetic_energy_and_motion": "O 100%"}, {"frequency_cm-1": 507, "symmetry": "Bg", "area_percent_of_strongest": 2, "kinetic_energy_and_motion": "O 100%"}, {"frequency_cm-1": 554, "symmetry": "Bg", "area_percent_of_strongest": 6, "kinetic_energy_and_motion": "O 100%; stretches Nb–O and Al–O"}, {"frequency_cm-1": 558, "symmetry": "Ag", "area_percent_of_strongest": 6, "kinetic_energy_and_motion": "O 100%; stretches Nb–O and Al–O"}, {"frequency_cm-1": 564, "symmetry": "Ag", "area_percent_of_strongest": "<1", "kinetic_energy_and_motion": "O 100%; stretches Nb–O and Al–O"}, {"frequency_cm-1": 763, "symmetry": "Bg", "area_percent_of_strongest": "<1", "kinetic_energy_and_motion": "O 98%; stretches Nb–O and Al–O"}, {"frequency_cm-1": 798, "symmetry": "Bg", "area_percent_of_strongest": "<1", "kinetic_energy_and_motion": "O 100%; stretches Nb–O and Al–O"}, {"frequency_cm-1": 831, "symmetry": "Ag", "area_percent_of_strongest": 100, "kinetic_energy_and_motion": "O 100%; stretches Nb–O and Al–O"}], "optical_modes_by_where_symmetry_allows_them": {"Raman": "12Ag + 12Bg", "infrared": "17Au + 16Bu"}, "mean_electronic_permittivity": 4.24}, "structure": {"cell": {"a": 5.36, "b": 5.425, "c": 9.297, "beta": 125.07}, "sites": [["Ca", "4e", 0.2413, 0.0369, 0.749], ["Al", "2a", 0, 0, 0], ["Nb", "2d", 0.5, 0, 0.5], ["O", "4e", 0.1698, 0.2171, 0.4625], ["O", "4e", 0.2449, 0.7085, 0.462], ["O", "4e", 0.3172, 0.0164, 0.245]], "relaxed_in": "r²SCAN", "starting_structure": "a calculated one from the Open Quantum Materials Database"}, "ground_state": {"method": "r²SCAN", "program": "dft", "energy_above_hull_meV_per_atom": 0, "magnetic_order": "none"}, "notes_on_the_results": {"notes": ["In the vibration at 831 cm⁻¹, with the largest move of an atom taken as 0.1 Å, the first-order changes of length include +0.09 to +0.10 Å for Al–O (1.91 to 1.92 Å long) and −0.10 Å for Nb–O (1.98 Å long).", "For the three strongest lines, the sites with at least 15% of the kinetic energy are: O3 (35%), O1 (33%) and O2 (33%) in the Ag line at 831 cm⁻¹; O3 (52%), O1 (25%) and O2 (22%) in the Ag line at 483 cm⁻¹; O2 (51%) and O1 (48%) in the Ag line at 477 cm⁻¹. An element's sites are numbered in the structure's order.", "A separate calculation of its harmonic spectrum, by frozen waves, found no imaginary mode at its own wavevectors."]}, "run_times": {"this_property": ["r²SCAN DFPT Γ-point phonons, permittivity and Born charges with their ground state (20 atoms, 36 k-points, further k-points of its own for the field's response): 1.7 min on 4 vCPUs (Intel Xeon 6975P-C).", "r²SCAN DFPT Raman tensors and χ⁽²⁾ with their ground state (20 atoms, 18 k-points, 48-point k-mesh for the density and further k-points of its own for the field's response): 6 s on one H100 GPU.", "Together these used 6.7 vCPU-minutes and 6 s of an H100."]}}